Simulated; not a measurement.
{"formula": "LiZn4P3", "space_group": "R-3m", "property": "orbital make-up of the electronic states", "method": {"name": "r²SCAN, with Löwdin's projections of the states", "program": "our DFT code", "known_error": "In our tests on 61 crystals, our DFT code and VASP agreed within 0.05 eV on a centre and 1 point on a share nine times in ten, but another choice of orbitals often changes a share by 10 to 60% of itself, and typically moves a centre by 0.1 eV, or by 0.3 for an early metal's d and 0.7 for a metal's p."}, "notes": ["Our DFT code projects the states on free atoms' orbitals, made orthogonal by Löwdin's method, and our own script averages over energy, so counts and shares are approximate.", "A shell's centre is the mean energy of the middle 80% of its filled states, over all its element's atoms, and its marks are the means around their 10% and 90% points. Its count includes its share of the bonds, so a formally empty shell has one too.", "In our tests against measurement (in arXiv:1505.05245 and arXiv:2007.11150), r²SCAN put the d states of Zn and Cd 1.6 to 3.2 eV too high.", "Energies are from the valence-band top, and states are counted down to −17 eV. A shell may have gaps between its marks, so its centre is a mean and needn't be a level. Weight in a distant band can pull a mark far out, and the centre too.", "The shares of the highest filled and the lowest empty state are means over any states that are degenerate with them. Those within 0.3 eV can differ, since a flatter band nearby can outweigh that state."], "caution": "Some of these results are doubtful; see the notes after them.", "structure": {"cell": {"a": 3.974, "c": 30.449}, "sites": [["Li", "3a", 0, 0, 0], ["Zn", "6c", 0, 0, 0.2004], ["Zn", "6c", 0, 0, 0.3987], ["P", "3b", 0, 0, 0.5], ["P", "6c", 0, 0, 0.2782]], "relaxed_in": "r²SCAN", "starting_structure": "a guess, made by putting other elements into another crystal's structure, and relaxing or resizing it with learned potentials"}, "values": {"filled_shells": {"Zn 3d": {"electrons_per_atom": 10.0, "centre_eV": -7.47, "lower_mark_eV": -7.8, "upper_mark_eV": -6.9}, "P 3p": {"electrons_per_atom": 4.8, "centre_eV": -3.09, "lower_mark_eV": -6.6, "upper_mark_eV": -1.0}}, "shares_within_0.3_eV_of_the_valence_band_top_percent": {"P 3p": 89, "Zn 3d": 7, "the rest": 4}, "shares_within_0.3_eV_of_the_conduction_band_bottom_percent": {"P 3p": 18, "Zn 3d": 1, "the rest": 81}, "shares_of_the_highest_filled_state_percent": {"P 3p": 90, "Zn 3d": 7, "the rest": 3}, "shares_of_the_lowest_empty_state_percent": {"P 3p": 16, "Zn 3d": 1, "the rest": 83}}, "ground_state": {"method": "r²SCAN", "program": "our DFT code", "energy_above_hull_meV_per_atom": 31, "magnetic_order": "none"}, "notes_on_the_results": {"notes": ["The rest of the states lies in shells that aren't named, such as most elements' outer s, or in no orbital, as between the atoms. At the conduction-band bottom it is so large that the named shells are a poor description. Most metals' empty p shells aren't projected on, so their neighbours' counts and shares take in part of that weight.", "The remaining notes are on the crystal's structure and ground state.", "At its size, the gap in r²SCAN is typically 20 to 40% too narrow, by our tests, and can be under half the real one."]}, "run_times": {"this_property": ["Our DFT code, r²SCAN single point with density of states (8 atoms, 9×9×9 k-mesh, 16×16×16 k-mesh for the density of states): 38 s on 16 vCPUs (Intel Xeon)."]}}